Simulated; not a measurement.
{"formula": "BaV6O11", "space_group": "P6_3/mmc", "property": "relaxed structure and ground state", "method": {"name": "rVV10", "program": "VASP 6.6.1", "in_general": "The crystal is relaxed with density functional theory in VASP, a plane-wave PAW code, using rVV10, a nonlocal van der Waals functional, with spin. DFT starts from a learned potential's guess (PET-MAD or PET-OMat) where that lies near the starting structure, and from the starting structure too where the guess goes far. A few collinear magnetic orders are tried wherever a moment survives, and the relaxation keeps the starting symmetry unless such an order lowers it. All this is at 0 K, for perfectly ordered crystals, without zero-point energy, spin–orbit coupling or a Hubbard U. VASP gives the energies, forces and stresses, and our own optimiser moves the atoms and the cell, with the stress corrected for the finite cutoff.", "caveats": ["This functional's exchange is a GGA's, which makes a magnetic insulator's gap far too narrow, or closes it. In our test rev-vdW-DF2 gave NiCl₂ 1.0 eV, where HSE06 gave 4.2.", "The ground state's runs didn't search the filling of the open d or f shell, so a state of lower energy, perhaps with a gap, may have been missed."]}, "notes": ["This functional's exchange is a GGA's, which makes a magnetic insulator's gap far too narrow, or closes it. In our test rev-vdW-DF2 gave NiCl₂ 1.0 eV, where HSE06 gave 4.2."], "values": {"volume_Å3_per_atom": 11.03, "density_g_per_cm3": 5.18, "formation_energy_eV_per_atom": -2.642, "band_gap_eV": 0.0, "magnetic_order": "ferromagnetic", "net_spin_moment_μB_per_formula_unit": 10.0, "largest_atomic_spin_moment_μB": 1.3}, "structure": {"cell": {"a": 5.865, "c": 13.329}, "sites": [["Ba", "2c", "1/3", "2/3", 0.25], ["V", "2d", "1/3", "2/3", 0.75], ["V", "4e", 0, 0, 0.1464], ["V", "6g", 0.5, 0, 0], ["O", "4f", "1/3", "2/3", 0.5874], ["O", "6h", 0.8489, 0.6978, 0.25], ["O", "12k", 0.1701, 0.3402, 0.0795]], "relaxed_in": "rVV10", "starting_structure": "a calculated one from the Materials Project", "before_relaxation": {"space_group": "P6_3/mmc", "cell": {"a": 5.818, "c": 13.258}, "sites": [["Ba", "2c", "1/3", "2/3", 0.25], ["V", "2d", "1/3", "2/3", 0.75], ["V", "4e", 0, 0, 0.1467], ["V", "6g", 0.5, 0, 0], ["O", "4f", "1/3", "2/3", 0.5859], ["O", "6h", 0.8505, 0.701, 0.25], ["O", "12k", 0.1703, 0.3406, 0.0788]]}}, "notes_on_the_results": {"notes": ["Relaxed BaV₆O₁₁: space group P6_3/mmc, 36 atoms in the primitive cell, 11.03 Å³ per atom, 5.18 g/cm³", "Neighbours: Ba has 12 O (6 at 2.81 and 6 at 2.94 Å) [BaO₁₂ anticuboctahedron]. V1 has 5 O (3 at 1.85 and 2 at 2.17 Å) [VO₅ trigonal bipyramid]. V2 and V3 have 6 O at 1.94 to 2.06 Å [VO₆ octahedron, angles 80 to 101°]. O1 has 4 V (3 at 2.05 and 1 at 2.17 Å). O2 has 3 V (1 at 1.85 and 2 at 2.06 Å) and 2 Ba at 2.94 Å. O3 has 3 V (1 at 1.94 and 2 at 1.98 Å) and 1 Ba at 2.81 Å. The shortest V–V distance is 2.76 Å and Ba–V 3.39 Å.", "Formation energy: −2.642 eV per atom, from bcc Ba (space group Im-3m), bcc V (space group Im-3m) and O₂ molecules.", "Magnetism: ferromagnetic, with a net moment of 10.00 μB per formula unit (μ₀M = 0.587 T). The moments within atomic spheres, whose radii are about 0.4 of each atom's shortest bond and so grow with it, are V1 1.23, V2 1.30, V3 1.26 μB.", "This is the lowest state found from ten collinear starts. On the structure relaxed from parallel spins, rougher runs with fewer k-points give the states these energies in meV per V, by the share of pairs that are opposed: parallel, 0; none of V2–V2 at 2.76 Å, 2/3 of V3–V3 at 2.93 Å, 1/3 of V2–V3 at 3.52 Å and none of V1–V2 at 3.66 Å, +9.6; all of V2–V2 at 2.76 Å, none of V3–V3 at 2.93 Å, none of V2–V3 at 3.52 Å and half of V1–V2 at 3.66 Å, +18.4. With each relaxed and with the full k-points, the best other state lies 4.5 meV per V higher. The list leaves out further states, from +32 up.", "The V ions lie on a symmetry axis with their d level partly filled, and no run started from a Jahn–Teller distortion that alternates from ion to ion. So rVV10 could have missed a gap that needs such a distortion, or an order of the orbitals or charges.", "Band gap (rVV10): none, so it is a metal. The density of states at the Fermi level, averaged over about 0.1 eV, is 0.62 per eV per atom. Its spin polarisation is 100%, in favour of the majority spin. It is a half-metal: the minority spin has a gap of 2.78 eV, with the Fermi level 2.62 eV above the gap's lower edge."]}, "run_times": {"this_calculation": ["The learned potential PET-OMat, first guess at the structure, which DFT may not use (36 atoms): 14 s on 4 vCPUs (Intel Xeon).", "VASP, rVV10 single point, 14 runs: from 3.5 min (36 atoms, 50 k-points, light settings) to 41 min (72 atoms, 25 k-points, spin-polarised, light settings) on 32 vCPUs, summing to 3.3 h.", "The learned potential PET-OMat, finite-difference Hessian to precondition DFT's relaxation, 3 runs (36 atoms): 10 to 17 s each on 4 vCPUs, summing to 40 s.", "VASP, rVV10 relaxation, 3 runs (36 atoms, 75 k-points, spin-polarised): from 44 min (4 steps) to 2.7 h (8 steps) on 32 vCPUs (AMD EPYC), summing to 4.3 h.", "VASP, rVV10 single point with band energies (36 atoms, 147 k-points, bands at 48 k-points, spin-polarised): 44 min on 32 vCPUs (AMD EPYC).", "Together these used 265 vCPU-hours."]}}